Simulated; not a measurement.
{"film": "amorphous In–Ga–Mg oxide (In:Ga:Mg = 1:1:1)", "defect": "one added H", "series": "Added H atoms in amorphous In–Ga–Mg oxide (In:Ga:Mg = 1:1:1), from site to site", "method": "Plane-wave PAW DFT in our DFT code, at the one k-point (¼, ¼, ¼) and at the film's own fixed lattice. r²SCAN found the structures, with the middle of a smooth cutoff at 330 eV in the searches and then at 540 eV. HSE06, DD-PBE0 and HISS are single points at those structures, at 510 eV. DD-PBE0 has 1/ε∞ = 0.3 of exact exchange, by the film's calculated ε∞, and HISS is a double range-separated hybrid. An even number of electrons was relaxed without spin, and then tested for a lower magnetic state in r²SCAN, but in the hybrids only at saddles with a narrow gap. \"HSE06, relaxed\" is no single point, but has each structure converged again in HSE06. At each charge DFT relaxed starting structures about the site, and for a full shell that stayed there a learned potential proposed more. The lowest form at the site was taken, which needn't be the lowest in the cell. Where hops were searched, it then settled, step by step, into any lower minimum that it reaches with its electrons kept, either over less than 0.2 eV or, if that minimum is no hop away, by a way no higher than its lowest hop. Values are for the settled form unless they say otherwise. H was searched throughout one sphere, of radius 3.5 Å about an O, so its forms lie at different places. At +1 it's a hydroxyl. At −1 it was searched as H⁻ on metal, and separately as a hydroxyl beside two electrons that metals trap within 4.2 Å of the H, and a level takes the lower of those in each method unless it says otherwise. That second search mostly began by drawing two metals together as the O between them made way, or by making room for a lone pair on any Sn, Sb or Ge. It had no learned potential, hops or settling, so how fast its form arises is unknown, and charge 0 wasn't started from it. A formation energy has the Fermi level at the conduction edge, counts O from ½O₂ and H from ½H₂ at rest, and has Kumagai and Oba's correction for a charge's images. A level (q/q′) is the Fermi level at which those charges tie. Levels are counted from the same method's conduction edge in the perfect cell, with its atoms at rest, so a negative one is in the gap and a positive one in the band. That edge is at Γ, from a 2×2×2 mesh. Electrons that spread over more than a quarter of the atoms are the band's, and give no value. Atoms' shares and charges, lengths and harmonic wavenumbers are r²SCAN's. A free energy adds the ideal gas and three modes for each atom that comes or goes, and no other change in the film's vibrations or edges. To see whether the glass itself had relaxed, each full shell's form was undone, with any missing O put back in the best of up to 25 holes. A form one hop away wasn't, and may include such a gain. It's the end of one of the lowest few hops, and others may end lower. A metal counts as bonded to O and to H within 2.65 and 2.45 Å for In, 2.35 and 2.2 Å for Ga and 2.65 and 2.45 Å for Mg. A bond to O is broken or made if it passes that by 0.15 Å on both sides. Coordinates are in Å from the O, the vacant site, the H or the middle of two H.", "film's_making": "The film is modelled by 6 cubic and periodic cells of 154 atoms, with no surface and no hydrogen of their own. They're fully oxidised (In at +3, Ga at +3, Mg at +2), so no cation dopes them, and they have no carriers. A learned potential cooled each from a melt, at 30 K/ps from 1,900 to 700 K, at no pressure. Its cations began mixed at random, and cells so small can't show whether they would separate. r²SCAN relaxed the cells to zero pressure, though a cube keeps a shear stress, mostly of 1 to 2 GPa, and aged them: it put a vacancy (neutral, and +2) or a proton at each O, or a hydride beside each metal atom, relaxed, undid that and relaxed again, and kept forms that were over 0.04 eV lower with no O–O or metal–metal bond. A wider search can still find lower ones. A sputtered or ALD film isn't made so, and its structure may differ.", "known_errors": "A random sample of defects was repeated, across some tens of amorphous oxides of In or Sn with various other cations. At the same structures, 34 r²SCAN levels differed in VASP by 0.03 eV, and 70 formation energies by 0.05 (root mean squares; 2 and 4% of the gap). From each method's conduction edge, 136 levels lay on average 0.53 eV higher in r²SCAN than in the RPA with G₀W₀'s edge, and 0.38 higher in HSE06 (20 and 14% of G₀W₀'s gap). DD-PBE0's and HISS's differed from the RPA's by 2 and 4% of it (root mean squares), though their gaps are 19 and 23% wider. None of those was a one-electron level, or that of a hydroxyl's own search. At 16 sites in ten oxides with other cations than In, Ga and Zn, about 50% more starts were added to r²SCAN's search for a hydroxyl at −1. Fourteen kept their energy within 0.05 eV. One came out 0.09 eV higher, and one 0.74 lower, which lowers its level by about a third of r²SCAN's gap. The following tests are of the same methods in amorphous In–Ga–Zn oxides. At 34 sites r²SCAN's search was repeated with twice the effort and another seed. Of their 60 forms, 49 kept their energy within 0.05 eV. Seven came out lower, by up to 0.4 eV (about 30% of r²SCAN's gap), and four higher, by up to 0.75. Forms in five compositions were relaxed again in cells eight times as large, in r²SCAN at the lower cutoff and with no new search. Some bare vacancies then gave their electrons to the band, and fell by 0.4 to 1.5 eV (30% of r²SCAN's gap or more), so the small cell can hold forms that a film wouldn't. They were all three neutral ones whose filled level lay within 0.3 eV of the conduction edge, three of 13 from there to 0.7, and seven of nine at +1 within 0.6, but none of 13 deeper forms. With electrons kept at the defect, 39 levels moved by 0.05 eV (root mean square; 4% of that gap), and 81 formation energies by 0.06, but 20 others, in which more than five atoms move over 0.5 Å, by 0.18 (15%). Those tests were made before the hydroxyl was searched at −1. With about twice the starts its energy stayed within 0.05 eV at 17 of 24 sites, fell at six, by up to 0.3 eV (about 25% of r²SCAN's gap), and rose at one, by 0.4. A site then also starts from the whole cell's other minima, which lowered about one in eight, by a median of 0.3 eV and up to 1.2. Others may be missed by as much. In cells eight times as large, 20 forms with two electrons trapped beside one H were relaxed again too. Five of the nine whose filled level lay over r²SCAN's conduction edge or within 0.3 eV of it gave them to the band, but none of 11 deeper ones. With their electrons kept, their levels moved by 0.05 eV (root mean square; 3% of r²SCAN's gap). With the hydroxyl, 13 r²SCAN levels differed in VASP by 0.02 eV (2% of the gap), and 11 lay on average 0.57 eV over the RPA's, HSE06's 0.36 over, DD-PBE0's 0.04 under and HISS's 0.06 over (19, 12, 1 and 2% of G₀W₀'s gap). The correction for images puts its whole charge at the H, which by a model of two point charges lowers its level by about 0.02 eV.", "lab_check": "Nothing that this method gives for defects in this film has been checked against measurements. Against six measured amorphous oxides with Sn or Mg, HSE06's gaps were on average 31% too narrow, and HISS's and DD-PBE0's 12 and 15% off (root mean squares). What follows is of the same method in oxides of In, Ga and Zn alone. We found no measured thermodynamic level or formation energy of this defect in an amorphous film, so those and their trends with composition are unchecked. r²SCAN and HSE06 make H a shallow donor in crystalline ZnO, In₂O₃ and β-Ga₂O₃, as H or muonium is observed to be, while DD-PBE0 and HISS put its (+1/−1) level 0.3 eV under β-Ga₂O₃'s conduction edge. In dense amorphous InGaZnO₄ each method makes the lowest H⁺ stabler than the lowest H⁻ up to the conduction edge, in all eight cells, and in HSE06 no neutral atom was stable at any of 58 sites, as measured carriers and muons imply. A hydroxyl beside two trapped electrons, which was searched after that check, is stabler than the cell's lowest H⁺ at the edge in one of them in DD-PBE0 and HISS, and in none in r²SCAN or HSE06. With no bar set, H⁻'s filled level there (at the 50 or so sites where it stood out from the valence band) was on average 27% shallower in HSE06 than a measured state that grows with H but may be OH's, and 3 to 6% deeper in HISS and DD-PBE0. Five of hydrogen's harmonic wavenumbers in crystalline ZnO and In₂O₃ were 5.3% from measured ones in r²SCAN (root mean square, with the stretches' anharmonicity taken out), which just misses our bar of 5%. HSE06's gap of amorphous InGaZnO₄ is 21% under measured ones, and DD-PBE0's and HISS's are 8 to 9% over.", "cell": {"atoms": "In22 Ga22 Mg22 O88", "side_Å": 12.33, "film's_density_g/cm³": 5.2}, "site": "cell 2, site 153, an O that was chosen at random, apart from its cell's others", "cell's_gap_eV": {"r²SCAN": 2.02, "HSE06": 3.05, "DD-PBE0": 4.24, "HISS": 4.02, "HSE06, relaxed": 3.1}, "calculated_static_permittivity_in_the_correction": 12.0, "charges": [{"charge": "+1", "starting_structures": "59, of which 10 went to another place or bonding", "hydrogen_is": "a hydroxyl", "hydrogen": [{"nearest_O_Å": 0.975, "next_O_Å": 1.85, "between_those_O_Å": 2.76, "nearest_O's_metals": "Mg at 2.00 Å (5 O), Mg at 2.00 Å (5 O), In at 2.22 Å (6 O)", "Bader_charge_e": 0.58}], "from_the_chosen_site_Å": 3.87, "film's_change": {"furthest_move": "O by 0.48 Å", "bonds_broken": "1 In–O and 1 Mg–O"}, "atoms_within_3.5_Å_xyz": "H 0.00 0.00 0.00; O 0.29 0.48 -0.80; O -1.28 -0.76 1.11; Mg 0.50 -1.27 1.97; Mg -1.20 1.75 -1.19; O 2.10 -0.06 1.28; Mg -2.21 -0.92 -0.64; Mg 0.36 -0.57 -2.50; In 2.51 0.43 -0.81; Ga -1.55 0.88 2.00; O -0.92 -1.85 -1.81; O -1.49 2.30 0.77; O -0.02 0.75 3.01; Ga 1.62 1.31 2.38; O -2.82 0.63 -1.70; O 0.48 -3.16 1.28; O -0.37 1.20 -3.26", "H's_wavenumbers_cm⁻¹": [3486, 988, 807], "formation_energy_eV": {"r²SCAN": -0.49, "HSE06": -0.42, "DD-PBE0": 0.02, "HISS": -0.18, "HSE06, relaxed": -0.39}, "of_which_the_images'_correction_in_r²SCAN_eV": 0.13, "to_add_for_a_free_energy_eV": {"for its H, against 0.05 bar of H₂": {"100 °C": 0.44}}}, {"charge": "0", "searched_without": "any start from the hydroxyl beside trapped electrons, which with one electron may be a form too, and the lowest", "starting_structures": "2, of which 2 gave electrons to the conduction band", "no_form": "r²SCAN found none here, and the hybrids weren't tried."}, {"charge": "−1", "searched_as": "H⁻ on metal", "starting_structures": "45, of which 10 went to another place or bonding and 4 gave electrons to the conduction band", "hydrogen_is": "H on metal", "hydrogen": [{"nearest_O_Å": 2.689, "its_metals": "Mg at 1.81 Å (4 O), Mg at 1.83 Å (3 O)", "Bader_charge_e": -0.8}], "from_the_chosen_site_Å": 2.22, "film's_change": {"furthest_move": "Mg by 1.35 Å", "move_over_0.5_Å": "2 Mg and 4 O", "bonds_broken": "1 In–O and 5 Mg–O", "bonds_made": "1 In–O and 5 Mg–O"}, "atoms_within_3.5_Å_xyz": "H 0.00 0.00 0.00; Mg 1.05 1.38 0.51; Mg -0.59 -1.38 -1.04; Mg -1.64 1.63 -1.02; O -1.64 -0.02 -2.13; O 0.08 2.61 -0.71; O 2.15 -0.36 1.65; O -2.02 -1.93 0.15; O -0.03 2.20 1.94; O 2.51 -0.91 -1.33; O -2.74 1.21 0.66; O 0.44 -3.04 -1.03; Ga 3.25 -0.22 0.20; Ga 1.69 -2.09 1.98; Mg -1.85 1.28 2.50", "H's_wavenumbers_cm⁻¹": [1710, 663, 580], "highest_filled_Kohn–Sham_level_with_over_8%_on_H,_where_near_or_over_the_valence_edge_eV": {"r²SCAN": -1.68, "HSE06": -2.55, "DD-PBE0": -3.69, "HISS": -3.38, "HSE06, relaxed": -2.61}, "formation_energy_eV": {"r²SCAN": 1.18, "HSE06": 1.07, "DD-PBE0": 0.56, "HISS": 0.69, "HSE06, relaxed": 1.03}, "of_which_the_images'_correction_in_r²SCAN_eV": 0.1, "a_lower_form_one_hop_away": {"hop": "from H on metal to a hydroxyl", "barrier_in_r²SCAN_eV": 2.26, "formation_energy_eV": {"r²SCAN": 0.65, "HSE06": 0.47, "DD-PBE0": -0.02, "HISS": 0.15, "HSE06, relaxed": 0.36}}}, {"charge": "−1", "searched_as": "a hydroxyl beside two trapped electrons", "starting_structures": "87, of which 24 gave electrons to the conduction band, 10 trapped their charge elsewhere in the film and 8 went to another place or bonding", "hydrogen_is": "a hydroxyl", "hydrogen": [{"nearest_O_Å": 0.98, "next_O_Å": 1.8, "between_those_O_Å": 2.75, "nearest_O's_metals": "Mg at 2.07 Å (5 O), Mg at 2.08 Å (6 O), In at 2.27 Å (6 O)", "Bader_charge_e": 0.58}], "trapped_electrons": {"of_the_highest_filled_level": "Ga with 3 O has 20% (and gains 0.70 e), Ga with 3 O has 15% (and gains 0.53 e)", "closest_of_those_metals": "Ga–Ga at 2.45 Å, against 2.98 in the perfect film"}, "from_the_chosen_site_Å": 2.82, "film's_change": {"furthest_move": "O by 1.91 Å", "move_over_0.5_Å": "10 O, 5 Mg, 2 Ga and 1 In", "bonds_broken": "2 In–O, 3 Ga–O and 5 Mg–O", "bonds_made": "2 In–O, 2 Ga–O and 4 Mg–O"}, "atoms_within_3.5_Å_xyz": "H 0.00 0.00 0.00; O -0.10 -0.64 -0.73; O 0.19 0.74 1.62; Ga -1.53 1.93 0.09; Mg -1.95 -1.53 -0.48; Mg 1.78 -1.45 -1.09; O -2.51 0.37 0.47; Mg -1.48 -0.21 2.27; In 1.73 -0.56 2.08; Ga 0.42 2.60 -1.26; In 0.03 -0.08 -2.93; O 1.65 -2.32 0.79; O -1.54 -2.11 1.52; O 2.05 -0.04 -2.45; O 3.19 -0.11 0.35; O 2.26 2.26 -1.07; Mg 0.42 2.74 2.04; O -2.08 0.06 -2.75; O 0.62 -2.37 -2.44", "H's_wavenumbers_cm⁻¹": [3375, 1045, 893], "trapped_electrons'_Kohn–Sham_level_eV": {"r²SCAN": -1.27, "HSE06": -1.95, "DD-PBE0": -3.02, "HISS": -2.62, "HSE06, relaxed": -2.03}, "formation_energy_eV": {"r²SCAN": -0.02, "HSE06": -0.15, "DD-PBE0": -0.61, "HISS": -0.4, "HSE06, relaxed": -0.22}, "of_which_the_images'_correction_in_r²SCAN_eV": 0.07, "relaxed_at_+1,_in_r²SCAN_at_the_lower_cutoff": {"over_the_form_given_at_+1_eV": 0.64, "film's_furthest_atom_from_its_first_place_Å": 1.45}}], "level_(+1/−1)_from_the_conduction_edge_eV": {"r²SCAN": 0.23, "HSE06": 0.14, "DD-PBE0": -0.31, "HISS": -0.11, "HSE06, relaxed": 0.09}, "that_level_with_each_form_at_−1_eV": {"searched as H⁻ on metal": {"r²SCAN": 0.84, "HSE06": 0.75, "DD-PBE0": 0.27, "HISS": 0.44, "HSE06, relaxed": 0.71}, "searched as a hydroxyl beside two trapped electrons": {"r²SCAN": 0.23, "HSE06": 0.14, "DD-PBE0": -0.31, "HISS": -0.11, "HSE06, relaxed": 0.09}}, "that_level_with_the_lower_forms_one_hop_away_eV": {"r²SCAN": 0.23, "HSE06": 0.14, "DD-PBE0": -0.31, "HISS": -0.11, "HSE06, relaxed": 0.09}, "stable_charge_at_the_conduction_edge,_before_any_hop": {"r²SCAN": "+1", "HSE06": "+1", "DD-PBE0": "−1", "HISS": "−1", "HSE06, relaxed": "+1"}, "those_methods_agree_on_it": false, "notes": ["At charge +1, it settled outside the places or the bonding that were searched, and the values are for where it went.", "In the first form at −1, the film doesn't go back once the defect is undone, but in r²SCAN stays 0.10 eV over where it began.", "In the second form at −1, the film doesn't go back once the defect is undone, but in r²SCAN stays 0.40 eV over where it began."], "note_on_the_runs": "A run of rough relaxations has up to four, with the time of all and the steps of the longest.", "run_times": ["rough r²SCAN relaxations of a search, in our DFT code, 60 runs (154 to 155 atoms): 49 to 2,099 s each on 4 vCPUs (AMD EPYC, Intel Xeon).", "relaxations with a learned potential, and not DFT, 2 runs (155 atoms): 8 to 12 s each on one shared H100.", "r²SCAN relaxation and single point, in our DFT code, 6 runs (154 to 155 atoms): 125 to 449 s each on 8 vCPUs (AMD EPYC, Intel Xeon).", "single points in HSE06, DD-PBE0, HISS, with the search for lower states, in our DFT code (155 atoms): 720 s on 16 vCPUs (AMD EPYC).", "HSE06 relaxation and single point, in our DFT code, 4 runs (154 to 155 atoms): 24 to 33 s each on one H100.", "r²SCAN force constants by finite differences, in our DFT code, 3 runs (155 atoms): 141 to 809 s each on 8 vCPUs (AMD EPYC, Intel Xeon).", "single points in HSE06, DD-PBE0, HISS, with the search for lower states, in our DFT code, 3 runs (154 to 155 atoms): 39 to 42 s each on one H100.", "the molecule H₂ in each method, in our DFT code (2 atoms): 104 s on 8 vCPUs (AMD EPYC).", "single points in r²SCAN, HSE06, DD-PBE0, HISS, with the search for lower states, in our DFT code (154 atoms): 100 s on one H100.", "single points in HSE06, with the search for lower states, in our DFT code (154 atoms): 32 s on one H100."]}